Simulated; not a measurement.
{"series": "Loss of X from Al(SiH3)X2 as a radical, in the gas", "what_changes": "the ligand X", "about": "These values are gathered from the members' own records, and the series may have further members that aren't given here. A pair of members is compared in the methods that have both. The methods disagree on it if two put it in opposite orders, each by more than any stated margin, and it's otherwise too close to tell if one is within that margin. Signs are counted likewise. A percentage is null where the mean size is within the margin. Agreement between methods doesn't show that they're right.", "quantities": [{"quantity": "the reaction's enthalpy at 298 K, in kJ/mol", "methods_and_checks": ["Single points, in Gaussian bases, on PBE0-D3(BJ) structures, with shared vibrational and spin–orbit terms. CCSD(T) is in a triple-zeta basis, with MP2's correction to quadruple zeta. A member may never have been made. The check that follows covers only the members that are marked as within it. On 36 measured main-group bond enthalpies (nearly all to H, halogens or alkyls, and none of them to Ga or In), ωB97M-V is off by a mean of 10 kJ/mol (3.1%), and passes the marks that were set beforehand."], "members": [{"member": "AlH2(SiH3) (X = H)", "ωB97M-V": 349.4, "PBE0-D3(BJ)": 324.6, "r²SCAN-D4": 328.7, "ωB97M(2)": 347.4, "CCSD(T)": 345.9}, {"member": "AlMe2(SiH3) (X = Me)", "ωB97M-V": 346.3, "PBE0-D3(BJ)": 324.0, "r²SCAN-D4": 311.8, "ωB97M(2)": 343.6, "CCSD(T)": 335.9}, {"member": "Al(SiH3)Cl2 (X = Cl)", "ωB97M-V": 490.6, "PBE0-D3(BJ)": 473.6, "r²SCAN-D4": 478.8, "ωB97M(2)": 486.6, "CCSD(T)": 483.2}], "agreement": {"margin": 4.0, "all methods": {"on_each_member's_sign": {"agree": 3, "disagree": 0}, "on_each_pair's_order": {"agree": 2, "disagree": 0, "too_close_to_tell": 1}}, "PBE0-D3(BJ) against ωB97M-V": {"on_each_member's_sign": {"agree": 3, "disagree": 0}, "on_each_pair's_order": {"agree": 2, "disagree": 0, "too_close_to_tell": 1}, "mean_difference": -21.4, "mean_absolute_difference_as_percent_of_the_mean_size": 5.4, "mean_absolute_difference_in_changes_between_members_as_percent_of_their_mean_size": 5.4}, "r²SCAN-D4 against ωB97M-V": {"on_each_member's_sign": {"agree": 3, "disagree": 0}, "on_each_pair's_order": {"agree": 2, "disagree": 0, "too_close_to_tell": 1}, "mean_difference": -22.3, "mean_absolute_difference_as_percent_of_the_mean_size": 5.6, "mean_absolute_difference_in_changes_between_members_as_percent_of_their_mean_size": 15.7}, "ωB97M(2) against ωB97M-V": {"on_each_member's_sign": {"agree": 3, "disagree": 0}, "on_each_pair's_order": {"agree": 2, "disagree": 0, "too_close_to_tell": 1}, "mean_difference": -2.9, "mean_absolute_difference_as_percent_of_the_mean_size": 0.7, "mean_absolute_difference_in_changes_between_members_as_percent_of_their_mean_size": 1.4}, "CCSD(T) against ωB97M-V": {"on_each_member's_sign": {"agree": 3, "disagree": 0}, "on_each_pair's_order": {"agree": 2, "disagree": 0, "too_close_to_tell": 1}, "mean_difference": -7.1, "mean_absolute_difference_as_percent_of_the_mean_size": 1.8, "mean_absolute_difference_in_changes_between_members_as_percent_of_their_mean_size": 4.8}}}, {"quantity": "the length of the bond that breaks, in Å", "methods_and_checks": ["Relaxed in PBE0-D3(BJ), in the DFT code. On 33 measured gas-phase bond lengths, PBE0-D3(BJ) is off by a mean of 0.009 Å (0.5%), and passes the marks that were set beforehand."], "members": [{"member": "AlH2(SiH3) (X = H)", "PBE0-D3(BJ)": 1.588}, {"member": "AlMe2(SiH3) (X = Me)", "PBE0-D3(BJ)": 1.956}, {"member": "Al(SiH3)Cl2 (X = Cl)", "PBE0-D3(BJ)": 2.091}]}]}